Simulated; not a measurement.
{"formula": "GdFe3(BO3)4", "space_group": "R32", "property": "relaxed structure and ground state", "method": {"name": "PBEsol", "program": "VASP 6.6.1", "in_general": "The crystal is relaxed with density functional theory in VASP, a plane-wave PAW code, using PBEsol, a GGA functional, with spin. DFT starts from a learned potential's guess (PET-MAD or PET-OMat) where that lies near the starting structure, and from the starting structure too where the guess goes far. A few collinear magnetic orders are tried wherever a moment survives, and the relaxation keeps the starting symmetry unless such an order lowers it. All this is at 0 K, for perfectly ordered crystals, without zero-point energy, spin–orbit coupling, a Hubbard U or long-range dispersion forces. VASP gives the energies, forces and stresses, and our own optimiser moves the atoms and the cell, with the stress corrected for the finite cutoff."}, "structure": {"cell": {"a": 9.556, "c": 7.545}, "sites": [["Gd", "3a", 0, 0, 0], ["Fe", "9d", 0.5487, 0, 0], ["B", "3b", 0, 0, 0.5], ["B", "9e", 0.4493, 0, 0.5], ["O", "9e", 0.5934, 0, 0.5], ["O", "9e", 0.8555, 0, 0.5], ["O", "18f", 0.024, 0.2107, 0.1825]], "relaxed_in": "PBEsol", "starting_structure": "a measured one from the Crystallography Open Database", "before_relaxation": {"space_group": "R32", "cell": {"a": 9.52, "c": 7.544}, "sites": [["Gd", "3a", 0, 0, 0], ["Fe", "9d", 0.5499, 0, 0], ["B", "3b", 0, 0, 0.5], ["B", "9e", 0.4474, 0, 0.5], ["O", "9e", 0.5913, 0, 0.5], ["O", "9e", 0.8558, 0, 0.5], ["O", "18f", 0.0254, 0.2125, 0.1824]]}}, "values": {"volume_Å3_per_atom": 9.95, "density_g_per_cm3": 4.67, "formation_energy_eV_per_atom": -2.122, "band_gap_eV": 0.93, "least_direct_gap_eV": 0.97, "magnetic_order": "antiferromagnetic", "net_spin_moment_μB_per_formula_unit": 0.0, "largest_atomic_spin_moment_μB": 6.8}, "measured": ["Measured at 297 K: a = 9.520 Å and c = 7.544 Å (Klimin et al., Acta Crystallographica B, 2005; COD 2100206). The relaxed volume is 0.8% larger. In the measured cell, the relaxed fractional coordinates put every atom within 0.02 Å of its measured place."], "notes_on_the_results": {"notes": ["Relaxed GdFe₃(BO₃)₄: space group R32, 20 atoms in the primitive cell, 9.95 Å³ per atom, 4.67 g/cm³", "Neighbours: Gd has 6 O at 2.35 Å [distorted GdO₆ trigonal prism; 6 more O at 3.16 Å]. Fe has 6 O (2 at 1.97, 2 at 2.02 and 2 at 2.03 Å) [FeO₆ octahedron, angles 76 to 102°]. B1 and B2 have 3 O at 1.38 Å. O1 and O2 have 1 B at 1.38 Å and 2 Fe at 2.02 to 2.03 Å. O3 has 1 B at 1.38 Å, 1 Fe at 1.97 Å (B–O–Fe 131°) and 1 Gd at 2.35 Å. The shortest Fe–Fe distance is 3.18 Å and Gd–Fe 3.76 Å.", "Formation energy: −2.122 eV per atom, from hcp Gd (space group P6_3/mmc, antiferromagnetic in PBEsol, unlike the real metal), hcp Fe (space group P6_3/mmc, antiferromagnetic in PBEsol, unlike the real metal; PBEsol puts this form 36 meV per atom lower than bcc Fe), α-rhombohedral B (space group R-3m) and O₂ molecules.", "Magnetism: antiferromagnetic, with no net moment. Fe spins are opposed in all of the Fe–Fe pairs at 3.18 Å and in all at 4.36 Å. Gd spins are opposed in all of the Gd–Gd pairs at 6.06 Å and in none at 7.47 Å. The spins form alternating (001) layers, 2.5 Å apart. The moments within atomic spheres, whose radii are about 0.4 of each atom's shortest bond and so grow with it, are Gd ±6.80, Fe ±3.73, O3 ±0.07 μB.", "This is the lowest state found from ten collinear starts. On the structure relaxed from parallel spins, rougher runs with fewer k-points give the states these energies in meV per Gd or Fe atom, by the share of pairs that are opposed: this order (all of Fe–Fe at 3.18 Å, all at 4.38 Å and all of Fe–Gd at 3.77 Å), −73; all of Fe–Fe at 3.18 Å, all at 4.38 Å and none of Fe–Gd at 3.77 Å, −70; all of Fe–Fe at 3.18 Å, 1/3 at 4.38 Å and 1/3 of Fe–Gd at 3.77 Å, −66; Fe opposed to Gd (none of Fe–Fe at 3.18 Å, none at 4.38 Å and all of Fe–Gd at 3.77 Å), −4.8; parallel, 0. With each relaxed and with the full k-points, this state lies 73 meV per Gd or Fe atom below parallel spins. The list leaves out further states, from −58 up.", "Band gap (PBEsol): 0.93 eV, indirect. The least direct gap is 0.97 eV. That is in the zone of the magnetic cell, which is twice as large as the crystal's primitive cell and folds its bands."]}, "run_times": {"this_calculation": ["VASP, PBEsol single point, 15 runs (spin-polarised): from 4.8 min (20 atoms, 54 k-points, light settings) to 41 min (40 atoms, 50 k-points) on 32 vCPUs, summing to 4.2 h.", "The learned potential PET-OMat, finite-difference Hessian to precondition DFT's relaxation, 2 runs: 11 s (40 atoms) and 12 s (20 atoms) on 4 vCPUs (AMD EPYC).", "VASP, PBEsol relaxation, 2 runs (spin-polarised, 4 steps): 11 min (20 atoms, 54 k-points) and 38 min (40 atoms, 3×3×3 k-mesh) on 32 vCPUs.", "VASP, PBEsol single point with band energies (40 atoms, 50 k-points, bands at 109 k-points, spin-polarised): 2.3 h on 32 vCPUs (AMD EPYC).", "Together these used 235 vCPU-hours."]}}